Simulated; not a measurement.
{"material": "amorphous AlN", "defect": "Gd in place of Al", "method": "These results are calculated by density functional theory, in the hybrid HSE06 unless a key names another functional. The film is modelled by 6 periodic cells, with no surface, which were chosen from 12 for a low energy and a wide gap. First the learned potential PET-MAD-S 1.6 quenched them from the melt at about 100 K/ps, with springs to keep hot anions from pairing. r²SCAN then aged each by keeping whichever of over 100 local disturbances lowered it, and r²SCAN+rVV10 relaxed it to zero stress. Plain r²SCAN then relaxed its atoms once more. Each site is a random Al atom of a cell. The film only relaxes about the defect, and isn't melted or annealed with it, so an impurity that was there during growth may be bonded otherwise. Our plane-wave PAW DFT code relaxed each charge at fixed volume and spin, first in r²SCAN (500 eV) from distorted starts and from the neighbouring charges' structures, and then in HSE06 (450 eV) from the best of those, at the k-point (¼, ¼, ¼), with Γ too for the band edges. Spin–orbit coupling and zero-point motion are left out. Charged cells have Kumagai and Oba's correction, and vertical levels that of Gake et al., both in our own code, with the film's dielectric constants from perturbation theory in r²SCAN, at Γ in one to three of its cells.", "known_error": "In our tests, mostly on vacancies, H and main-group guests in oxides and nitrides, a site's thermodynamic level in HSE06 moved by 0.05 eV in VASP at the same structures (root mean square), by 0.2 in a cell four times as large, and by 0.2 with 60% more starts, which moved a mean of six sites by 0.1. Most hardly moved, and a few by 1 eV or more. Those starts moved HSE06's vertical levels by 0.4 eV, and formation energies in both HSE06 and r²SCAN by 0.2, apart from two sites in Si₃N₄. Where we compared them, HSE06's gaps of such cells lay from about 1.5 eV under measured ones (SiO₂ and AlN) to about 1 over (Nb₂O₅), so whether a level near an edge is in a real film's gap isn't settled.", "check_against_measurements": "We found no measured level of an identified defect in an amorphous nitride. In HSE06, eleven vertical levels in amorphous oxides were 0.9 eV from measured absorption, photoemission and detrapping energies (root mean square), which misses our bar of 0.6, though an absorption also has the attraction that these leave out. The error in a change was 1.2 eV, against 2.1 for predicting none. HSE06's thermodynamic levels in two silicate glasses failed against redox potentials in melts: under 80% of pairs were in order, and changes were worse than predicting none. A melt compensates each charge and these cells don't, and the errors follow the defect's charge, by about 1 eV for each unit.", "warnings": ["Where a relaxed state has an unpaired hole on the film's anions, its spin was only tried parallel to the 4f shell's."], "definitions": "A level is the Fermi level at which two relaxed charges are equal in energy, whatever barrier lies between them. A vertical level keeps the atoms of its first charge, and has no attraction between electron and hole. Each method's edges are its own highest filled and lowest empty levels of the same cell with nothing added. They can be tail states, and they and the film's own traps can lie on the miscoordinated atoms that a fast quench leaves. U is the level at which a charge gains an electron less that at which it loses one. It is given only at sites where every carrier is on or beside the defect, and the spin on the Gd changes in both steps with no bond between anions made or broken, so its mean needn't be the difference of the mean levels. A carrier counts as spread if under about half of it lies in a sphere of 15 atoms' volume. So small a cell can't hold a shallow, hydrogen-like state. A state with no unpaired electron is spin-restricted. Each method has its own state of each charge, which is the lowest that it found, except that one with a spread carrier has to be 0.7 eV lower to count, and one with a carrier trapped elsewhere 0.5 eV. Charges that weren't tried can be lower, as the film itself can trap further carriers. A bond is any contact within 0.45 Å of the covalent radii's sum that no third atom bridges at over 80°. Formation energies have the Fermi level at the method's own valence edge, and exchange atoms with hcp Gd and fcc Al. They leave out what the glass itself gained, where undoing the defect shows a gain. If the Gd held all the change, its formal valence would be the charge plus 3. An atom's spin or share is that in its Voronoi cell.", "charges_tried": ["+1", "0", "−1"], "site": "6 of 6", "place_angstrom": [2.04, 7.48, 6.22], "bonds_of_the_Al_that_was_there_in_r2scan": "N at 1.83, N at 1.90, N at 1.91, N at 1.93 Å", "the_host_cells_atoms_by_number_of_bonds_in_r2scan": {"Al": {"4": 51, "5": 3}, "N": {"3": 1, "4": 49, "5": 4}}, "structure_before_relaxing_made_from_the_r2scan_host": {"lattice_angstrom": [[10.345, -0.01, -0.03], [-0.01, 10.449, 0.136], [-0.03, 0.136, 10.866]], "positions_angstrom": {"Al1": [2.64, 5.75, 8.43], "Al2": [3.62, 6.28, 2.15], "Al3": [5.3, 8.12, 1.53], "Al4": [7.94, 7.96, 10.66], "Al5": [5.84, 3.14, 5.08], "Al6": [6.92, 2.48, 2.46], "Al7": [7.65, 4.36, 9.12], "Al8": [6.53, 1.86, 7.75], "Al9": [9.34, 6.82, 5.36], "Al10": [10.36, 9.59, 3.05], "Al11": [4.44, 0.67, 1.73], "Al12": [5.62, 0.11, 3.79], "Al13": [2.45, 4.37, 10.92], "Al14": [2.85, 9.92, 7.93], "Al15": [1.67, 7.42, 3.79], "Al16": [7.8, 7.5, 7.73], "Al17": [8.33, 1.03, 4.96], "Al18": [0.64, 2.03, 5.98], "Al19": [1.8, 2.66, 8.92], "Al20": [5.23, 5.73, 10.55], "Al21": [6.14, 2.59, 10.86], "Al22": [9.36, 6.73, 2.47], "Al23": [0.4, 8.05, 8.86], "Al24": [0.54, 1.56, 3.34], "Al25": [3.15, 2.39, 3.88], "Al26": [5.68, 9.65, 6.61], "Al27": [4.69, 4.04, 8.49], "Al28": [10.06, 10.11, 10.99], "Al29": [8.53, 9.84, 7.49], "Al30": [0.27, 9.4, 5.95], "Al31": [2.78, 9.32, 10.89], "Al32": [9.11, 4.09, 4.35], "Al33": [3.48, 5.15, 5.01], "Al34": [10.17, 5.59, 10.41], "Al35": [7.68, 0.61, 10.3], "Al36": [5.56, 6.44, 7.21], "Al37": [9.65, 2.34, 0.02], "Al38": [3.6, 1.76, 6.74], "Al39": [4.8, 7.65, 4.52], "Al40": [7.97, 4.5, 6.61], "Al41": [4.19, 0.7, 9.64], "Al42": [6.62, 5.7, 3.8], "Al43": [1.18, 4.6, 2.5], "Al44": [5.08, 8.02, 9.23], "Al45": [2.92, 10.09, 4.82], "Al46": [0.63, 4.9, 7.14], "Al47": [1.4, 7.38, 0.96], "Al48": [4.95, 3.97, 2.18], "Al49": [7.71, 8.61, 4.57], "Al50": [1.81, 1.55, 1.06], "Al51": [8.36, 4.76, 1.29], "Al52": [7.67, 10.29, 2.05], "Al53": [9.46, 1.95, 8.0], "N54": [5.98, 4.13, 9.87], "N55": [0.46, 7.91, 2.46], "N56": [3.27, 7.87, 1.24], "N57": [9.7, 2.33, 4.52], "N58": [6.03, 7.5, 10.78], "N59": [3.22, 0.49, 0.4], "N60": [3.07, 8.22, 4.76], "N61": [5.84, 9.87, 2.08], "N62": [0.7, 6.13, 8.79], "N63": [7.28, 4.28, 4.94], "N64": [0.55, 7.65, 5.19], "N65": [1.05, 10.38, 4.45], "N66": [7.84, 1.72, 0.98], "N67": [8.13, 6.94, 3.87], "N68": [2.37, 2.3, 5.52], "N69": [3.87, 0.68, 3.49], "N70": [0.99, 8.83, 10.5], "N71": [4.44, 6.21, 8.76], "N72": [2.98, 4.07, 9.14], "N73": [9.6, 5.1, 5.93], "N74": [1.31, 5.5, 0.75], "N75": [8.6, 8.37, 6.25], "N76": [0.31, 0.53, 1.61], "N77": [4.03, 4.94, 0.94], "N78": [1.45, 8.81, 7.45], "N79": [6.04, 1.22, 9.56], "N80": [8.82, 8.44, 8.93], "N81": [5.07, 6.1, 5.5], "N82": [7.96, 3.04, 7.82], "N83": [8.89, 6.48, 0.65], "N84": [5.23, 2.29, 1.53], "N85": [1.81, 2.74, 2.59], "N86": [3.94, 10.38, 6.47], "N87": [1.17, 2.86, 10.68], "N88": [6.04, 8.19, 7.69], "N89": [8.58, 10.01, 3.69], "N90": [6.69, 1.64, 4.13], "N91": [2.9, 1.29, 8.42], "N92": [3.86, 9.33, 9.39], "N93": [2.34, 5.64, 6.58], "N94": [5.27, 6.83, 2.89], "N95": [7.3, 5.74, 7.82], "N96": [5.13, 2.9, 6.97], "N97": [8.31, 9.46, 0.56], "N98": [9.69, 4.82, 2.73], "N99": [4.41, 3.75, 4.01], "N100": [9.81, 0.56, 6.61], "N101": [7.1, 0.41, 6.77], "N102": [9.38, 1.06, 9.64], "N103": [6.82, 4.38, 2.23], "N104": [5.96, 9.05, 4.88], "N105": [8.92, 4.17, 10.49], "N106": [0.53, 3.06, 7.61], "N107": [2.39, 5.72, 3.46], "Gd108": [2.04, 7.48, 6.22]}}, "gap_in_hse06_ev": 3.47, "gap_in_r2scan_ev": 2.75, "levels": [{"charges": "+1/0", "above_valence_edge_in_hse06_ev": 0.23, "below_conduction_edge_in_hse06_ev": 3.24, "above_valence_edge_in_r2scan_ev": 0.14, "notes_on_hse06": ["Here the spin changes on the atoms beside the Gd, and hardly on the Gd itself."]}, {"charges": "0/−1", "above_valence_edge_in_hse06_ev": 3.35, "below_conduction_edge_in_hse06_ev": 0.12, "above_valence_edge_in_r2scan_ev": 2.73, "notes_on_hse06": ["Here a carrier lies mainly on the film's atoms beyond the defect's first neighbours at charge −1, in a trap that the film has anyway or that the defect made."]}], "vertical_levels": [{"from_charge": "+1", "to_charge": "0", "above_valence_edge_in_hse06_ev": 1.09, "below_conduction_edge_in_hse06_ev": 2.38}], "states_in_hse06": [{"charge": "+1", "unpaired_electrons": 8, "carriers": "on or beside the defect", "lowest_of_the_charges_tried_at_fermi_levels": "below 0.23 eV", "formation_energy_in_r2scan_ev": 0.1, "correction_included_in_hse06_ev": 0.41, "bonds_of_the_added_Gd": "N at 2.21, N at 2.32, N at 2.32, N at 2.48, N at 2.51, N at 2.90 Å", "atoms_with_most_spin": [{"atom": "Gd108", "spin": 7.04}, {"atom": "N60", "spin": 0.7, "from_the_added_atom_angstrom": 2.5, "bonds": "Al at 1.89, Al at 1.90, Al at 1.97, Gd at 2.48 Å"}, {"atom": "N56", "spin": 0.11, "from_the_added_atom_angstrom": 5.2, "bonds": "Al at 1.85, Al at 1.87, Al at 1.98, Al at 2.06 Å"}], "other_minima": [{"uncorrected_energy_over_this_in_hse06_ev": -0.39, "unpaired_electrons": 8, "carriers": "some trapped elsewhere in the film"}, {"uncorrected_energy_over_this_in_hse06_ev": 0.05, "unpaired_electrons": 8}], "unpaired_electrons_tried_in_either_method": [8], "starts": {"HSE06": 3, "r²SCAN": 9}, "largest_force_ev_per_angstrom": 0.033, "relaxed_positions_of_atoms_that_moved_over_0.15_angstrom": {"Al1": [2.59, 5.55, 8.49], "Al14": [2.73, 10.02, 8.06], "Al42": [6.81, 5.7, 3.59], "Al45": [2.84, 10.34, 4.81], "N60": [3.17, 8.48, 4.25], "N64": [0.73, 7.66, 5.3], "N68": [2.39, 1.98, 5.45], "N72": [3.03, 3.98, 9.27], "N78": [1.25, 9.08, 7.61], "N81": [4.66, 6.39, 5.68], "N86": [3.84, 10.18, 6.52], "N93": [2.36, 5.25, 6.64], "N100": [9.68, 0.61, 6.53], "Gd108": [2.59, 7.56, 6.48]}}, {"charge": "0", "unpaired_electrons": 7, "carriers": "on or beside the defect", "lowest_of_the_charges_tried_at_fermi_levels": "above 0.23 eV and below 3.35 eV", "formation_energy_in_r2scan_ev": 0.23, "bonds_of_the_added_Gd": "N at 2.25, N at 2.30, N at 2.33, N at 2.35, N at 2.58, N at 2.93 Å", "atoms_with_most_spin": [{"atom": "Gd108", "spin": 7.01}], "unpaired_electrons_tried_in_either_method": [7], "starts": {"HSE06": 1, "r²SCAN": 9}, "largest_force_ev_per_angstrom": 0.015, "relaxed_positions_of_atoms_that_moved_over_0.15_angstrom": {"Al1": [2.58, 5.58, 8.48], "Al14": [2.73, 10.05, 8.03], "Al42": [6.78, 5.7, 3.6], "N60": [3.16, 8.37, 4.36], "N64": [0.68, 7.67, 5.3], "N78": [1.25, 9.1, 7.61], "N81": [4.72, 6.31, 5.67], "N86": [3.83, 10.25, 6.49], "N93": [2.35, 5.28, 6.65], "N100": [9.67, 0.61, 6.51], "Gd108": [2.62, 7.58, 6.45]}}, {"charge": "−1", "unpaired_electrons": 8, "carriers": "some trapped elsewhere in the film", "lowest_of_the_charges_tried_at_fermi_levels": "above 3.35 eV", "formation_energy_in_r2scan_ev": 2.96, "correction_included_in_hse06_ev": -0.02, "bonds_of_the_added_Gd": "N at 2.28, N at 2.32, N at 2.33, N at 2.37, N at 2.52, N at 2.82, N at 3.10 Å", "shortest_new_or_shortened_unbridged_contacts_between_the_films_cations": ["Al27–Al36 at 2.65 Å"], "atoms_with_most_spin": [{"atom": "Gd108", "spin": 7.01}, {"atom": "Al27", "spin": 0.35, "from_the_added_atom_angstrom": 4.6, "bonds": "N at 1.89, N at 1.96, N at 1.97, Al at 2.65 Å"}, {"atom": "Al36", "spin": 0.22, "from_the_added_atom_angstrom": 3.2, "bonds": "N at 1.83, N at 1.93, N at 2.03, N at 2.04, Al at 2.65 Å"}], "other_minima": [{"uncorrected_energy_over_this_in_hse06_ev": 0.23, "unpaired_electrons": 8}], "unpaired_electrons_tried_in_either_method": [8], "starts": {"HSE06": 3, "r²SCAN": 11}, "largest_force_ev_per_angstrom": 0.026, "relaxed_positions_of_atoms_that_moved_over_0.15_angstrom": {"Al1": [2.59, 5.6, 8.5], "Al14": [2.71, 10.03, 8.06], "Al20": [5.08, 5.76, 10.49], "Al27": [4.71, 3.93, 8.31], "Al36": [5.43, 6.29, 7.36], "Al42": [6.77, 5.7, 3.63], "N60": [3.16, 8.38, 4.34], "N64": [0.69, 7.67, 5.31], "N68": [2.36, 2.15, 5.48], "N71": [4.16, 6.48, 8.93], "N78": [1.23, 9.1, 7.62], "N81": [4.7, 6.36, 5.68], "N86": [3.8, 10.17, 6.5], "N93": [2.34, 5.29, 6.65], "N96": [5.14, 2.68, 6.87], "N100": [9.67, 0.62, 6.52], "N101": [7.03, 0.29, 6.91], "Gd108": [2.65, 7.6, 6.46]}}]}